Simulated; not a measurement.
{"formula": "ZnGeN2", "space_group": "Pna2_1", "property": "the band gap as a Kohn–Sham gap plus an explicit derivative discontinuity", "method": {"name": "the GLLB-SC potential, starting from the crystal as relaxed in r²SCAN", "program": "GPAW 26.7.0", "run_in": "GLLB-SC", "in_general": "Kuisma and colleagues' potential (2010) models exact exchange, and jumps when an electron is added. It runs self-consistently on the ground state's structure, in any antiferromagnetic order, without spin–orbit coupling. Against measured gaps (Tran and Blaha's list, 2017), at measured cells, ours err by 0.35 eV without bias for 29 common s–p semiconductors. They average 0.8 eV too high for 19 wide-gap insulators, and 0.9 too low for four copper(I) compounds. GPAW gives the levels and the discontinuity, and our own scripts find the band edges. Any check in JDFTx uses pseudopotentials from an atomic solver of our own, since it can't read GPAW's files."}, "values": {"band_gap_in_GLLB-SC_in_eV": 3.09, "excess_of_the_least_direct_gap_over_the_band_gap_in_GLLB-SC_in_eV": 0}, "structure": {"cell": {"a": 5.447, "b": 6.425, "c": 5.188}, "sites": [["Zn", "4a", 0.0837, 0.1246, 0], ["Ge", "4a", 0.0767, 0.6254, 0.0008], ["N", "4a", 0.0661, 0.61, 0.3595], ["N", "4a", 0.0979, 0.1403, 0.3929]], "relaxed_in": "r²SCAN", "starting_structure": "a measured one from the Crystallography Open Database"}, "notes_on_the_results": {"notes": ["Band gap in GLLB-SC, by GPAW, on the structure that r²SCAN gave: 3.09 eV, direct, at Γ.", "The Kohn–Sham levels lie 2.20 eV apart, and the derivative discontinuity raises the empty ones by 0.89 eV.", "Band gap in r²SCAN itself, by our DFT code in the ground state: 2.30 eV, direct, at Γ."]}, "run_times": {"this_calculation": ["GPAW, GLLB-SC ground state and band-edge search (16 atoms, 54 k-points): 1.9 min on 16 vCPUs (AMD EPYC)."]}}